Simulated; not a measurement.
{"formula": "Ac2HgO2S2", "space_group": "P-3m1", "property": "band gap", "method": {"name": "HSE06, without phonons or spin–orbit coupling, but for the values that name the coupling", "program": "dft", "known_error": "In our tests on 150 semiconductors to which it gave 1 to 4 eV, HSE06 missed the measured gap by 0.3 eV on average, and was up to about 1 eV too narrow in ionic ones."}, "notes": ["The change that spin–orbit coupling makes to the gap is from HSE06 made self-consistent with it.", "In our tests on 16 gaps under 4 eV, HSE06 with the coupling was 0.2 eV narrower than measured on average, and it can be 1 eV narrower in an ionic crystal."], "structure": {"cell": {"a": 4.242, "c": 11.482}, "sites": [["Hg", "1a", 0, 0, 0], ["Ac", "2d", "1/3", "2/3", 0.3624], ["O", "2d", "1/3", "2/3", 0.5792], ["S", "2c", 0, 0, 0.1994]], "relaxed_in": "r²SCAN+rVV10", "starting_structure": "a calculated one from the Alexandria database"}, "values": {"band_gap_eV": 2.88, "gap_type": "direct", "valence_top_at": "Γ", "conduction_bottom_at": "Γ", "least_direct_gap_eV": 2.88, "band_gap_with_spin_orbit_eV": 2.78, "least_direct_gap_with_spin_orbit_eV": 2.78}, "ground_state": {"method": "r²SCAN+rVV10", "program": "dft", "energy_above_hull_meV_per_atom": 103, "band_gap_eV": 2.1, "band_gap_with_spin_orbit_eV": 2.01, "magnetic_order": "none"}, "run_times": {"this_property": ["HSE06 single point with band energies (7 atoms, 54 k-points, bands at 2 k-points): 14 s on 16 vCPUs (Intel Xeon).", "HSE06 single point (7 atoms, 36 k-points): 6 s on 16 vCPUs (Intel Xeon).", "HSE06+SOC single point (7 atoms, 36 k-points): 2.2 min on 32 vCPUs (Intel Xeon).", "Together these used 77 vCPU-minutes."]}}